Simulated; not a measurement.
{"defect": "Sn in place of In", "passivant": "H", "place": "2.4 Å into the amorphous In₃GaZn₂O₈ from interface 1, amorphous In₃GaZn₂O₈ under amorphous Al₂O₃", "stack": "amorphous Al₂O₃ on amorphous In₃GaZn₂O₈", "series": ["H beside an impurity on one In site of amorphous In₃GaZn₂O₈ (at In3) in a stack of amorphous Al₂O₃ on amorphous In₃GaZn₂O₈, by the impurity", "H beside Sn on the In site of amorphous In₃GaZn₂O₈ in a stack of amorphous Al₂O₃ on amorphous In₃GaZn₂O₈, by its depth at interface 1, amorphous In₃GaZn₂O₈ under amorphous Al₂O₃"], "model": "The clean cell has 270 atoms and is 11.0 × 11.0 Å in the plane. It repeats 15 Å of amorphous In₃GaZn₂O₈ and 12 Å of amorphous Al₂O₃, with no vacuum. The periodic stack has 15 Å of amorphous In₃GaZn₂O₈ and 12 Å of amorphous Al₂O₃, with two abrupt interfaces and no hydrogen. Both glasses were melted and quenched together, with walls to keep their cations from mixing, on the learned potential NEP89, and then annealed on the learned potential PET-MAD, while a restraint kept the layers from polarising along the normal. This one was chosen from 8 that r²SCAN relaxed, by their energies, gaps, built-in fields and odd coordinations. It was quenched as InGaZnO₄, and In then replaced half of the Ga, evenly in depth and on the sites with more neighbours. r²SCAN aged it by keeping whichever of 882 local disturbances lowered it, and relaxed its atoms and its period at a fixed area. The glass rearranged on that replacement, with atoms moving by up to 2.1 Å, so a site may have other neighbours than in the InGaZnO₄ stack. It is one model of many possible local structures.", "method": "Plane-wave PAW DFT in our DFT code, with waves that fade out about a cutoff of 510 eV and end at 561, the one k-point (¼, ¼, ¼) and 0.01 eV of Gaussian smearing. The meta-GGA r²SCAN and the screened hybrid HSE06 each relaxed all the atoms, at a fixed lattice. The learned potential PET-MAD, which knows no charge, relaxed 46 starts of the bare defect and 78 with the passivant, and proposed their forms. Rough neutral single points, and then the relaxed states' orbitals, suggested which charges could be stable with the Fermi level between about -0.1 and 2.5 eV on HSE06's scale below. No charge past ±4 was tried, nor past ±2 in a cell that differs from the clean one only by an O atom or an added H. r²SCAN relaxed the likeliest forms, and any that were built by rule, with the charge +1 or 0 when bare and +2 or 0 with the passivant. In each charge that the bare defect or the passivated one held, it also relaxed any new form among the lowest two that another learned potential found from those forms and 32 or more distortions. For the bare and the passivated defect that search had two rounds, whose starts and forms are counted together, repeats included. The second had more and other distortions, and handed up to twice as many forms to r²SCAN. HSE06 relaxed the lowest of them, and further starts. Each charge's lowest state was then solved again with a free spin and a search for lower electronic states. A charge counts only if it stays at the defect, and its periodic images are removed by this study's own solution of Komsa and Pasquarello's model for layered dielectrics. The single points are only of the charges that HSE06 holds. So small a cell can't show a shallow level. A layer's band edges are calculated apart, in the same functional on a k-mesh, and lined up by the potential at its inner atoms. They are the bulk material's, and lack a thin layer's confinement, though a monolayer's are those of the lone sheet. A crystal's have r²SCAN's shift from spin–orbit coupling, which nothing else has, and a glass's lie in the tails of its bands. No energy has vibrations or temperature.", "known_errors": "Against 10 measured activation energies of H₂'s reaction with dangling bonds and of the H's loss, with zero-point terms, HSE06 was 0.35 eV off on average (16% of their size). That missed our marks, but beat predicting no change between like cases. The others' mean misses were: HISS 0.36 eV (17%), r²SCAN 0.39 eV (18%). At the Si and Ge of a channel, its barriers counted from H₂ in the gas were on average 0.33 eV too low (21%), and its energies to free an H atom 0.48 eV too high (18%). Some of the measured barriers count from H₂ dissolved in the oxide, which could move that first error by 0.1 eV (6%) either way. Those are all in Si, SiGe, SiC or SiO₂, and no other material's, passivant's or step's energy was checked. r²SCAN's anharmonic X–H stretches were on average 2.6% from 12 measured ones, some of them on free surfaces. That failed our check, as it did no better between like cases than predicting no change. Against 10 measured levels of dangling bonds at Si and SiC under SiO₂, HSE06 was 0.58 eV off on average (28% of the gap). That failed our check, as it did no better between like cases than predicting no change. On Si its +1/0 levels were on average 0.31 eV too low (28%), and its 0/−1 levels 0.13 eV too high (12%). On SiC those of a C adatom over a second-layer C, which may not be the measured centre, were 2.01 eV too high (62%). Against 46 measured levels of main-group defects in bulk crystals, placed in the middle of such stacks' channels, HSE06 gave a value for 43, and was 0.13 eV off on average (7% of the gap). That missed our marks, but beat predicting no change between like cases. Against 24 measured levels of transition metals placed likewise, HSE06 was 0.18 eV off on average (13% of the gap). That passed our check. Against 9 measured levels in insulators, which are less surely assigned, HSE06 gave a value for 7, and was 0.54 eV off on average (8% of the insulator's calculated gap), mostly too low. That missed our marks, but beat predicting no change between like cases. Against 36 measured valence offsets at insulators, HSE06 was 0.73 eV off on average (36% of their size), mostly too low. That missed our marks, but beat predicting no change between like cases. HSE06's isotropic hyperfine couplings were a median of 22% from 9 measured ones. That missed our marks, but beat predicting no change between like cases. A 4×4 k-mesh moved r²SCAN's formation energies of seven defects by up to 0.03 eV (about 1%) in a stack on Si that is 12 Å wide, and a Si vacancy's by 0.18 eV (about 5%) in one of 11 Å. The search for forms had one round unless the method says two, and it can miss a lower one, above all in a glass. After one round, a harder search put some charge over 0.1 eV lower in r²SCAN in 18 of 70 random defects, by 0.55 eV on average (19% of those formation energies) and up to 1.3. After two, a third round did so in 8 of 50 others, by 0.47 eV on average (23% of those formation energies) and up to 1.0. A state with fewer than two unpaired electrons had our DFT code's light search for lower electronic states, and its standard one lowered none of 180 such states. In 139 defects, VASP's r²SCAN levels on the same structures differed by 0.02 eV on average (0.8% of the first layer's HSE06 gap). In 73 cases drawn at random, a wider search from another seed found a passivated form over 0.1 eV lower in r²SCAN for 21, by up to 3.44 eV (74% of its binding energy). In 69 cases, VASP's r²SCAN binding energy on the same structures differed by 0.03 eV on average (0.5%).", "notes": ["The lone interstitial: In HSE06's charge +1 it brings the new bonds Ga18–O129, Ga18–O193, In23–O127, Zn43–O104 and O78–H271.", "In HSE06 the valence band of amorphous Al₂O₃ reaches into the gap of amorphous In₃GaZn₂O₈, to 0.16 eV, so a level or a Fermi level under that lies in that band.", "Bare: None of the other charges that were tried gave HSE06 a deep level in that range. This cell can't show a shallow level.", "With the passivant: Other charges were tried only in r²SCAN, which gave none that HSE06 took up. This cell can't show a shallow level."], "conventions": "Edges, levels and orbitals count from each functional's own valence edge of amorphous In₃GaZn₂O₈, where that layer comes nearest to the bare defect, though a lone interstitial inside that layer counts from the edge at its own place. A built-in field makes that edge vary with depth, which moves any energy that changes the charge. A binding energy is what it takes to remove the passivant, and a reaction energy is negative where passivation gives energy off. An energy at an edge or at mid-gap has the Fermi level there in amorphous In₃GaZn₂O₈, and each defect in its lowest held charge. Atoms keep their numbers in the clean stack, added ones follow those, and z runs across the layers. Each near atom is at its periodic image nearest the defect, so a bond may cross the cell's edge. An IAO charge is an atom's charge in our DFT code's intrinsic atomic orbitals.", "band_edges_eV": {"HSE06": {"amorphous In₃GaZn₂O₈": {"valence": 0.0, "conduction": 2.26}, "amorphous Al₂O₃": {"valence": 0.16, "conduction": 5.6}}, "HISS": {"amorphous In₃GaZn₂O₈": {"valence": 0.0, "conduction": 3.19}, "amorphous Al₂O₃": {"valence": 0.07, "conduction": 6.58}}, "TASK": {"amorphous In₃GaZn₂O₈": {"valence": 0.0, "conduction": 2.07}, "amorphous Al₂O₃": {"valence": 0.04, "conduction": 6.16}}, "r²SCAN": {"amorphous In₃GaZn₂O₈": {"valence": 0.0, "conduction": 1.18}, "amorphous Al₂O₃": {"valence": 0.15, "conduction": 4.52}}}, "binding_energy_eV": {"against a free H atom": {"at the valence edge": {"HSE06": 5.27, "HISS": 5.81, "r²SCAN": 4.42}, "at mid-gap": {"HSE06": 4.14, "HISS": 4.22, "r²SCAN": 3.83}, "at the conduction edge": {"HSE06": 3.01, "HISS": 2.62, "r²SCAN": 3.24}}, "against interstitial H, as found at one place 5.3 Å into the amorphous In₃GaZn₂O₈": {"at the valence edge, where HSE06 gives that the charge +1": {"HSE06": -0.55, "r²SCAN": -0.54}, "at mid-gap, where HSE06 gives that the charge +1": {"HSE06": -0.55, "r²SCAN": -0.54}, "at the conduction edge, where HSE06 gives that the charge +1": {"HSE06": -0.55, "r²SCAN": -0.54}}}, "reaction_energy_at_mid-gap_eV": {"exchanging atoms with H₂ molecules": {"HSE06": -1.87, "HISS": -1.95, "r²SCAN": -1.5}}, "effect on the gap of amorphous In₃GaZn₂O₈": {"bare, it has the charge +1 across the gap, as a fixed charge or an ionised donor; with the passivant, it has the charge +2 across the gap, as a fixed charge or an ionised donor": ["HSE06", "HISS", "r²SCAN"]}, "lowest_held_charges_as_the_Fermi_level_rises_through_that_gap": {"bare": {"HSE06": ["+1"], "HISS": ["+1"], "TASK": ["+1"], "r²SCAN": ["+1"]}, "passivated": {"HSE06": ["+2"], "HISS": ["+2"], "r²SCAN": ["+2"]}}, "charge_transition_levels_eV": {"bare": "No deep level was found.", "passivated": "No deep level was found."}, "agreement_of_the_functionals": {"spread_of_the_binding_energy_at_mid-gap": "0.39 eV, or 9% of HSE06's binding energy", "all_give_the_reaction_with_the_elements_one_sign": true, "all_give_one_effect_on_the_gap": true}, "bare_at_mid-gap_in_HSE06": [{"charge": "+1", "net_spin_moment_mu_B": 0, "atoms": [{"atom": "Sn271", "bonds_angstrom": {"O268": 1.951, "O138": 1.992, "O103": 2.032, "O266": 2.055, "O74": 2.066}, "iao_charge": 1.71}], "new_bonds_angstrom": {"O74–Sn271": 2.07, "O103–Sn271": 2.03, "O138–Sn271": 1.99, "O266–Sn271": 2.05, "O268–Sn271": 1.95}, "largest_move_of_a_host_atom_angstrom": {"within 5 Å": 0.15, "beyond": 0.04}, "included_correction_for_periodic_images_eV": 0.06}], "passivated_in_HSE06": [{"charge": "+2", "net_spin_moment_mu_B": 0, "atoms": [{"atom": "Sn271", "bonds_angstrom": {"O268": 1.941, "O138": 2.0, "O103": 2.037, "O266": 2.048, "O74": 2.064}, "iao_charge": 1.72}, {"atom": "H272", "bonds_angstrom": {"O216": 0.967}, "iao_charge": 0.39}, {"atom": "Zn44", "bonds_angstrom": {"O193": 1.873, "O138": 1.894, "O104": 2.086, "O74": 2.178}, "bond_angles_degrees": [82.7, 87.5, 97.1, 107.2, 112.6, 151.5], "iao_charge": 1.51, "iao_charge_in_the_clean_stack": 1.52}, {"atom": "O264", "bonds_angstrom": {"Al178": 1.782, "Ga11": 2.033, "In14": 2.119}, "bond_angles_degrees": [88.9, 108.7, 161.9], "iao_charge": -0.9, "iao_charge_in_the_clean_stack": -1.0}], "new_bonds_angstrom": {"Ga11–O264": 2.03, "Zn44–O104": 2.09, "O74–Sn271": 2.06, "O103–Sn271": 2.04, "O138–Sn271": 2.0, "O216–H272": 0.97, "O266–Sn271": 2.05, "O268–Sn271": 1.94}, "broken_bonds_angstrom": {"Zn44–O264": 2.63}, "largest_move_of_a_host_atom_angstrom": {"within 5 Å": 0.47, "beyond": 0.19}, "included_correction_for_periodic_images_eV": 0.19, "near_atoms_angstrom": {"O266": [0.94, 0.91, -1.42], "Sn271": [-0.54, 1.87, -0.38], "H272": [0.54, -1.87, 0.38], "O216": [0.66, -1.95, 1.34], "O103": [-1.76, 0.75, -1.57], "O246": [-2.01, -1.49, 0.14], "Zn47": [-1.28, -1.33, 1.83], "O268": [-1.55, 1.83, 1.28], "O85": [-0.33, -2.34, -1.92], "O138": [1.05, 2.93, 0.22], "O112": [2.95, -1.18, -0.11], "Al179": [2.67, -1.51, 1.6], "O74": [-1.34, 3.73, -0.75], "In14": [2.13, 3.03, 1.97], "Zn43": [1.03, -3.88, -1.75], "Ga11": [1.08, -4.03, 1.61], "O193": [0.42, -4.48, -0.03], "O106": [2.74, -3.27, 1.88], "In12": [-2.54, 3.8, 0.98], "Zn44": [0.58, 4.68, -0.34], "O104": [1.03, 4.43, -2.36], "O264": [1.49, 5.04, 2.09], "Al178": [1.25, 5.46, 3.81]}}], "hydrogen's_vibrations_in_r²SCAN": {"charge": "+2", "stretches_with_only_that_bond's_atoms_moving_per_cm": [{"bond": "O216–H272", "length_angstrom": 0.972, "with_H": {"harmonic": 3648, "anharmonic_fundamental": 3462}, "with_D": {"harmonic": 2656, "anharmonic_fundamental": 2557}}], "harmonic_modes_of_its_H_with_all_other_atoms_held_per_cm": [793, 890, 3545], "their_zero_point_energy_eV": {"H": 0.324, "D": 0.229}}, "higher_forms_with_the_passivant": {"charge +2": {"HSE06": [{"eV_higher": 0.13, "net_spin_moment_mu_B": 0, "new_bonds_angstrom": {"In38–O138": 2.37, "Zn43–O104": 2.14, "O74–Sn271": 2.14, "O103–Sn271": 2.06, "O132–Sn271": 2.18, "O138–Sn271": 2.09, "O216–H272": 0.97, "O266–Sn271": 2.02, "O268–Sn271": 2.0}, "broken_bonds_angstrom": {"In24–O132": 3.23, "In38–O266": 3.11, "Zn41–O132": 2.74}}], "r²SCAN": [{"eV_higher": 0.12, "net_spin_moment_mu_B": 0, "new_bonds_angstrom": {"In38–O138": 2.35, "Zn43–O104": 2.14, "O74–Sn271": 2.14, "O103–Sn271": 2.08, "O132–Sn271": 2.19, "O138–Sn271": 2.1, "O216–H272": 0.98, "O266–Sn271": 2.03, "O268–Sn271": 2.0}, "broken_bonds_angstrom": {"In24–O132": 3.2, "In38–O266": 3.11, "Zn41–O132": 2.72}}, {"eV_higher": 0.21, "net_spin_moment_mu_B": 0, "new_bonds_angstrom": {"O74–Sn271": 2.07, "O103–Sn271": 2.06, "O138–Sn271": 2.0, "O246–H272": 0.97, "O266–Sn271": 2.07, "O268–Sn271": 1.95}}, {"eV_higher": 0.5, "net_spin_moment_mu_B": 0, "new_bonds_angstrom": {"Ga11–O264": 1.89, "Zn44–O104": 2.06, "O74–Sn271": 2.22, "O103–Sn271": 2.08, "O138–Sn271": 2.01, "O216–Sn271": 2.11, "O216–H272": 0.97, "O266–Sn271": 2.1, "O268–Sn271": 1.98}, "broken_bonds_angstrom": {"Ga11–O216": 4.32, "Zn44–O264": 2.8, "Al179–O216": 3.13}}, {"eV_higher": 0.65, "net_spin_moment_mu_B": 0, "new_bonds_angstrom": {"O74–Sn271": 2.04, "O103–Sn271": 2.01, "O138–Sn271": 1.97, "O266–Sn271": 2.05, "O268–Sn271": 2.04, "O268–H272": 0.98}, "broken_bonds_angstrom": {"In12–O268": 2.58}}, {"eV_higher": 0.96, "net_spin_moment_mu_B": 0, "new_bonds_angstrom": {"O74–Sn271": 2.07, "O103–Sn271": 2.02, "O138–Sn271": 2.13, "O138–H272": 0.97, "O266–Sn271": 2.02, "O268–Sn271": 1.94}}]}}, "run_times": ["r²SCAN relaxation in our DFT code, 56 runs (270 to 271 atoms): 64 to 771 s each on 16 vCPUs (AMD EPYC, Intel Xeon).", "search of the defect's forms with the learned potential PET-MAD, 6 runs (270 to 271 atoms): 194 to 873 s each on 16 vCPUs (AMD EPYC, Intel Xeon).", "r²SCAN single point with a search for lower states in our DFT code, 6 runs (270 to 271 atoms): 128 to 211 s each on 16 vCPUs (AMD EPYC).", "r²SCAN rough single points on the proposed forms in our DFT code, 17 runs (270 to 271 atoms): 67 to 164 s each on 16 vCPUs (AMD EPYC, Intel Xeon).", "relaxations with a learned potential, and not DFT, 11 runs (270 to 271 atoms): 8 to 21 s each on one shared H100.", "HSE06 relaxation in our DFT code, 5 runs (270 to 271 atoms): 18 to 70 s each on one H200.", "HSE06 single point with a search for lower states in our DFT code (270 atoms): 598 s on 32 vCPUs (AMD EPYC).", "HSE06 relaxation in our DFT code, 2 runs (270 to 271 atoms): 19 to 21 s each on one H100.", "HSE06 single point with a search for lower states in our DFT code, 2 runs (270 to 271 atoms): 39 to 42 s each on one H100.", "HISS single point with a search for lower states in our DFT code, 2 runs (270 to 271 atoms): 50 to 61 s each on one H200.", "HISS single point with a search for lower states in our DFT code (270 atoms): 909 s on 32 vCPUs (Intel Xeon).", "TASK single point with a search for lower states in our DFT code, 2 runs (270 atoms): 136 to 238 s each on 16 vCPUs (AMD EPYC).", "HSE06 single point with a search for lower states in our DFT code, 2 runs (271 atoms): 37 to 44 s each on one H200.", "r²SCAN displacements of hydrogen in our DFT code (271 atoms): 525 s on 16 vCPUs (AMD EPYC).", "HSE06 relaxation in our DFT code, 3 runs (271 atoms): 428 to 656 s each on 16 vCPUs (AMD EPYC, Intel Xeon).", "HSE06 relaxation in our DFT code (271 atoms): 1,209 s on 32 vCPUs (AMD EPYC)."]}